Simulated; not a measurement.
{"formula": "C9H13N3OSSn", "space_group": "P2_1", "property": "orbital make-up of the electronic states", "method": {"name": "r²SCAN+rVV10, with Löwdin's projections of the states", "program": "our DFT code", "known_error": "In our tests on 61 crystals, our DFT code and VASP agreed within 0.05 eV on a centre and 1 point on a share nine times in ten, but another choice of orbitals often changes a share by 10 to 60% of itself, and typically moves a centre by 0.1 eV, or by 0.3 for an early metal's d and 0.7 for a metal's p."}, "notes": ["Our DFT code projects the states on free atoms' orbitals, made orthogonal by Löwdin's method, and our own script averages over energy, so counts and shares are approximate.", "A shell's centre is the mean energy of the middle 80% of its filled states, over all its element's atoms, and its marks are the means around their 10% and 90% points. Its count includes its share of the bonds, so a formally empty shell has one too.", "What a shell has below the lowest energy that is counted, as in the 2s bands of N, O and F, is left out, so its count can be short.", "Energies are from the valence-band top, and states are counted down to −12 eV, or −17 for Sn 5s. A shell may have gaps between its marks, so its centre is a mean and needn't be a level. Weight in a distant band can pull a mark far out, and the centre too.", "The shares of the highest filled and the lowest empty state are means over any states that are degenerate with them. Those within 0.3 eV can differ, since a flatter band nearby can outweigh that state.", "The rest of the states lies in shells that aren't named, such as most elements' outer s, or in no orbital, as between the atoms.", "These states are calculated without spin–orbit coupling, which would split Sn 5p.", "The remaining notes are on the crystal's structure and ground state.", "The gap in r²SCAN+rVV10 is typically 20 to 30% too narrow, by our tests."], "caution": "The crystal's structure or ground state is in some doubt; see the notes after the results.", "values": {"filled_shells": {"N 2p": {"electrons_per_atom": 3.3, "centre_eV": -4.19, "lower_mark_eV": -7.7, "upper_mark_eV": -1.3}, "H 1s": {"electrons_per_atom": 0.6, "centre_eV": -4.86, "lower_mark_eV": -8.7, "upper_mark_eV": -3.4}, "Sn 5s": {"electrons_per_atom": 1.0, "centre_eV": -6.75, "lower_mark_eV": -12.6, "upper_mark_eV": -3.5}, "Sn 5p": {"electrons_per_atom": 1.4, "centre_eV": -2.88, "lower_mark_eV": -8.1, "upper_mark_eV": -1.3}, "C 2p": {"electrons_per_atom": 2.9, "centre_eV": -4.48, "lower_mark_eV": -7.9, "upper_mark_eV": -1.4}, "O 2p": {"electrons_per_atom": 4.5, "centre_eV": -4.03, "lower_mark_eV": -7.9, "upper_mark_eV": -0.7}, "S 3p": {"electrons_per_atom": 3.7, "centre_eV": -3.65, "lower_mark_eV": -7.3, "upper_mark_eV": -1.4}}, "shares_within_0.3_eV_of_the_valence_band_top_percent": {"C 2p": 58, "O 2p": 16, "N 2p": 13, "S 3p": 10, "H 1s": 2, "the rest": 1}, "shares_within_0.3_eV_of_the_conduction_band_bottom_percent": {"N 2p": 52, "C 2p": 27, "O 2p": 12, "S 3p": 5, "the rest": 3}, "shares_of_the_highest_filled_state_percent": {"C 2p": 60, "O 2p": 14, "N 2p": 12, "S 3p": 11, "H 1s": 2, "the rest": 1}, "shares_of_the_lowest_empty_state_percent": {"N 2p": 52, "C 2p": 27, "O 2p": 12, "S 3p": 5, "the rest": 3}}, "structure": {"cell": {"a": 8.119, "b": 7.127, "c": 10.765, "beta": 98.58}, "sites": [["N", "2a", 0.0177, 0.0359, 0.4395], ["N", "2a", 0.0622, 0.5, 0.8846], ["N", "2a", 0.3567, 0.0307, 0.2787], ["H", "2a", 0.0178, 0.4601, 0.1869], ["H", "2a", 0.161, 0.6284, 0.3547], ["H", "2a", 0.1795, 0.2548, 0.7089], ["H", "2a", 0.1839, 0.8704, 0.6525], ["H", "2a", 0.3128, 0.1631, 0.6059], ["H", "2a", 0.381, 0.6274, 0.3576], ["H", "2a", 0.3377, 0.4145, 0.1432], ["H", "2a", 0.4015, 0.863, 0.7078], ["H", "2a", 0.2695, 0.4118, 0.3508], ["H", "2a", 0.3647, 0.3904, -0.0165], ["H", "2a", 0.361, 0.6155, 0.051], ["H", "2a", 0.3991, 0.264, 0.7531], ["H", "2a", 0.2599, 0.7375, 0.7898], ["Sn", "2a", 0.3091, 0.5395, 0.5882], ["C", "2a", 0.0025, 0.4756, 0.0861], ["C", "2a", 0.1009, 0.0065, 0.1343], ["C", "2a", 0.0992, 0.0316, 0.3601], ["C", "2a", 0.1229, 0.4826, 0.0096], ["C", "2a", 0.1942, 0.0246, 0.2591], ["C", "2a", 0.2764, 0.5542, 0.3882], ["C", "2a", 0.2979, 0.2717, 0.6743], ["C", "2a", 0.3068, 0.4747, 0.0497], ["C", "2a", 0.2856, 0.7837, 0.6982], ["O", "2a", 0.4236, 1.0441, 0.3981], ["S", "2a", 0.1925, -0.0087, 0.9997]], "relaxed_in": "r²SCAN+rVV10", "starting_structure": "a measured one from the Crystallography Open Database"}, "ground_state": {"method": "r²SCAN+rVV10", "program": "our DFT code", "energy_above_hull_meV_per_atom": 319, "magnetic_order": "none"}, "notes_on_the_results": {"notes": ["The remaining notes are on the crystal's structure and ground state.", "The crystal's relaxation moved far from the starting structure.", "Its volume ends 7% smaller than in the measured structure from which it began. The calculation leaves out thermal and zero-point expansion."]}, "run_times": {"this_property": ["Our DFT code, r²SCAN+rVV10 single point with density of states (56 atoms, 36 k-points, 336-point k-mesh for the density of states): 4.1 min on 16 vCPUs (Intel Xeon)."]}}